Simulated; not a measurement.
{"formula": "CsBa2SnS4Cl", "space_group": "P2_1/c", "property": "the band gap in LAK, TASK, mTASK or HLE17, semilocal stand-ins for a hybrid", "method": {"name": "a meta-GGA made for gaps, starting from the crystal as relaxed in r²SCAN+rVV10", "program": "VASP 6.6.1", "settings": {"functional": "HLE17"}, "run_in": "HLE17", "in_general": "Each meta-GGA is self-consistent on the ground state's structure and magnetic order, without spin–orbit coupling. Against measured gaps, our mean signed errors for s–p semiconductors and for insulators over 4.5 eV were: TASK +0.1 and −0.5 eV, mTASK +0.4 and +0.5, LAK −0.2 and −2.4, HLE17 −0.3 and −1.7, and r²SCAN −0.6 and −2.5. All were low for oxides with empty d shells, and TASK averaged −0.7 in oxides and fluorides. VASP gives the levels, and our own scripts find the band edges. Any check in GPAW calls Libxc through a wrapper of our own for LAK and HLE17, and makes some of its PAW files afresh.", "caveats": ["HLE17's authors scaled its exchange and correlation empirically, partly to match semiconductors' measured band gaps, and this crystal may have been among those used."]}, "values": {"band_gap_in_HLE17_in_eV": 2.94, "excess_of_the_least_direct_gap_over_the_band_gap_in_HLE17_in_eV": 0}, "structure": {"cell": {"a": 9.986, "b": 8.824, "c": 12.534, "beta": 90.74}, "sites": [["Cs", "4e", 0.0214, 0.0844, 0.328], ["Ba", "4e", 0.2473, 0.6032, 0.4769], ["Ba", "4e", 0.4798, 0.0936, 0.3219], ["Sn", "4e", 0.2576, 0.1883, 0.5995], ["S", "4e", 0.06, 0.1746, 0.0582], ["S", "4e", 0.2809, 0.1279, 0.7852], ["S", "4e", 0.2828, 0.5387, 0.9991], ["S", "4e", 0.4466, 0.1585, 0.0619], ["Cl", "4e", 0.2832, 0.6713, 0.7262]], "relaxed_in": "r²SCAN+rVV10", "starting_structure": "a measured one from the Crystallography Open Database"}, "notes_on_the_results": {"notes": ["Band gap in HLE17, by VASP, on the structure that r²SCAN+rVV10 gave: 2.94 eV, direct, at a point near k = (0.01, 0.42, 0.14). Here k is in the reciprocal axes of the conventional cell.", "Band gap in r²SCAN+rVV10 itself, by our DFT code in the ground state: 3.14 eV, indirect, from Γ to a point near k = (0.01, 0.44, 0.07)."]}, "run_times": {"this_calculation": ["VASP, HLE17 ground state and band-edge search (36 atoms, 12 k-points): 96 min on 16 vCPUs (AMD EPYC)."]}}